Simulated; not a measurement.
{"formula": "AgGaSiSe4", "space_group": "I-4", "property": "point defect", "of": {"defect": "P on Si's site"}, "method": {"name": "HSE06 supercell at one k-point, with the atoms held where r²SCAN+rVV10 left them after a search in PBEsol, and corrected for its size", "program": "VASP 6.6.1, with our DFT code for the band gap and the permittivities, and pydefect 0.10.1 for the correction"}, "notes": ["Charges from +1 to −1 were calculated, in a supercell of 56 atoms whose images lie 11.5 Å apart. There, at one mean-value k-point, away from Γ, VASP relaxed nine defect structures with PBEsol, and then, with r²SCAN+rVV10, the best at each charge that the defect held. A relaxation stops, often at its first step in the second functional, once it is predicted to gain under 4 meV more in the first or 8 meV in the second, and that gain is counted. One that runs out of steps may have up to 50 meV left. The size correction (after Kumagai and Oba) uses a static permittivity of 9.3 to 10.0 by axis.", "Only the nearest neighbours are listed, so longer bonds may be left out.", "The remaining notes are on the crystal's structure and ground state.", "r²SCAN+rVV10 puts Cu's and Ag's filled d levels too high, so such a compound's gap is typically 0.6 to 1.1 eV too narrow, and can close."], "caution": "Some of these results are doubtful; see the notes after them.", "values": {"host_band_gap_eV": 2.64, "stable_charges": [1, 0, -1], "transition_levels": [{"charges": "+1/0", "above_valence_band_eV": 1.74, "below_conduction_band_eV": 0.9}, {"charges": "0/-1", "above_valence_band_eV": 1.86, "below_conduction_band_eV": 0.78}]}, "structure": {"cell": {"a": 5.749, "c": 10.253}, "sites": [["Ag", "2a", 0, 0, 0], ["Ga", "2c", 0, 0.5, 0.25], ["Si", "2b", 0, 0, 0.5], ["Se", "8g", 0.2146, 0.2336, 0.6346]], "relaxed_in": "r²SCAN+rVV10", "starting_structure": "a guess, made by putting other elements into a structure that a learned potential had relaxed, and scaling its cell"}, "ground_state": {"method": "r²SCAN+rVV10", "program": "our DFT code", "energy_above_hull_meV_per_atom": 0, "magnetic_order": "none"}, "notes_on_the_results": {"notes": ["VASP then ran HSE06 on three of the defect's structures and on the perfect cell, with the atoms held. Those are the states that were stable in r²SCAN or might become so, and the hybrid hasn't tested any other charge. The valence-band top is the perfect cell's highest level, moved by r²SCAN's step from its k-point to the true top, and the gap of 2.6 eV is HSE06's by our DFT code.", "As the Fermi level rises through the gap, the defect's charge goes from +1 to 0, then −1. (+1/0) lies 1.74 eV above the valence-band top and 0.90 eV below the conduction-band bottom. (0/−1) lies 1.86 eV above the valence-band top and 0.78 eV below the conduction-band bottom.", "Counting from the valence-band top, the study from r²SCAN+rVV10's energies, in the same gap, has (+1/0) at 1.58 eV; (0/−1) at 1.78 eV.", "At a charge of +1, it has 4 Se at 2.26 Å, where Si had 4 Se at 2.29 Å. At a charge of 0, with one unpaired electron and 79% of the atoms' spin on three Se and one P, it has 4 Se at 2.31 to 2.45 Å, where Si had 4 Se at 2.29 Å. At a charge of −1, it has 4 Se at 2.35 to 2.64 Å, where Si had 4 Se at 2.29 Å, and lies 0.3 Å off the site.", "The charge 0 is stable by only 0.06 eV, which is within this method's error, so it may not be stable at all. HSE06 often makes so wide a gap too narrow, by a few tenths of an eV or, in the widest, by over 2 eV, so levels may lie further from one edge or both than is given, and one just inside the true gap may be missed."], "on_the_method": {"known_error": "Twenty donors' levels were 0.13 eV from measured ones on average, but the eight deeper than 0.1 eV were 0.3 off and the worst 1.2."}}, "run_times": {"this_property": ["Our DFT code, r²SCAN single point, 2 runs (7 atoms): 9 s (4×4×4 k-mesh) and 13 s (245 k-points) on 4 vCPUs (AMD EPYC).", "Our DFT code, r²SCAN single point with band energies, 2 runs (7 atoms, 4×4×4 k-mesh): 8 s (bands at 13 k-points) and 14 s (bands at 63 k-points) on 4 vCPUs (AMD EPYC).", "Our DFT code, HSE06 single point with band energies (7 atoms, 4×4×4 k-mesh, bands at 3 k-points): 2.2 min on 16 vCPUs (Intel Xeon).", "Our DFT code, r²SCAN single point with band energies (7 atoms, 5×5×5 k-mesh, bands at 4 k-points): 14 s on 4 vCPUs (Intel Xeon).", "Our DFT code, r²SCAN DFPT Γ-point phonons, permittivity and Born charges with their ground state (7 atoms, 5×5×5 k-mesh, further k-points of its own for the field's response): 51 s on 16 vCPUs (Intel Xeon).", "pydefect, finite-size charge corrections, 10 runs: 2 to 3 s each on 4 vCPUs, summing to 23 s.", "Its runs, timed or not, include those on the perfect crystal, and the semilocal search for the defect's structures."]}}